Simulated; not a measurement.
{"formula": "Ca0.25Sr0.75SnO3", "space_group": "Pnma", "property": "random alloy", "of": {"alloy": "Ca1-xSrxSnO3", "x": 0.75}, "method": {"name": "r²SCAN on a special quasirandom cell of 120 atoms, at 0 K and without the entropy of mixing; the gap is HSE06's without spin–orbit coupling, self-consistent on one k-point, plus what a dense mesh adds in the end members, and with degenerate band edges averaged", "program": "The DFT code, and icet 4.0 for the arrangement", "known_error": "In our tests on 31 oxides and halides of Zn, Cd, Ga, In, Ge, Sn or Sb, HSE06's gap was nearly always narrower than the measured one, by 0.55 eV on average; in 15 alloys, mostly of tetrahedral semiconductors, its bowing was 0.2 eV off on average."}, "notes": ["In our tests two codes' mixing energies differed by up to 1.3 meV per atom, which here would be 0.03 eV in the interaction parameter.", "The formation energy is relative to fcc Sr (ferromagnetic in r²SCAN, unlike the real metal; the moments lower that metal by about 8 meV per Sr atom), fcc Ca, grey Sn and O₂ molecules.", "Coordinates of k are in the reciprocal axes of the conventional cell."], "structure": {"cell": {"a": 5.721, "b": 8.043, "c": 5.674}, "sites": [[{"Ca": 0.25, "Sr": 0.75}, "4c", 0.0346, 0.25, 0.4919], ["Sn", "4a", 0, 0, 0], ["O", "4c", 0.4799, 0.25, 0.5771], ["O", "8d", 0.2133, 0.5408, 0.7123]], "relaxed_in": "r²SCAN", "starting_structure": "one between the relaxed CaSnO3 and SrSnO3, both begun in the structure of CaSnO3, which is a measured one from the Crystallography Open Database"}, "values": {"band_gap_eV": 3.67, "band_gap_with_spin_orbit_eV": 3.67, "gap_type": "indirect", "valence_top_at": "zone-boundary point k = (0.5, 0, 0.5)", "conduction_bottom_at": "Γ", "least_direct_gap_eV": 3.74, "bowing_at_this_x_eV": 0.15, "end_members_gaps_in_this_structure_eV": {"CaSnO3": 4.19, "SrSnO3": 3.53}, "mixing_energy_meV_per_atom": 8.0, "interaction_parameter_eV_per_shared_site": 0.213, "formation_energy_eV_per_atom": -2.478, "density_g_per_cm3": 6.17, "volume_Å3_per_atom": 13.05, "volume_above_vegards_law_percent": 0.2}, "ground_state": {"method": "r²SCAN", "program": "dft", "energy_above_hull_meV_per_atom": 8}, "notes_on_the_results": {"notes": ["The structure is the supercell's average, in CaSnO3's symmetry, and the atoms lie up to 0.16 Å from its sites. A learned potential took the relaxation's first steps, and DFT finished it.", "Another structure of this formula, one from the Materials Project in space group Pm, is level with the crystal, and has nearly the same volume."]}, "run_times": {"this_property": ["r²SCAN single point, 3 runs (20 atoms): from 10 s (36 k-points, spin-polarised) to 52 s (150 k-points) on 4 vCPUs, summing to 72 s.", "r²SCAN relaxation (20 atoms, 36 k-points, 5 steps): 17 s on 4 vCPUs (Intel Xeon).", "r²SCAN single point with band energies (20 atoms, 36 k-points, bands at 71 k-points): 7 s on 16 vCPUs (AMD EPYC).", "r²SCAN single point with band energies (20 atoms, 36 k-points, bands at 8 k-points): 17 s on 4 vCPUs (Intel Xeon).", "r²SCAN+SOC single point with band energies (20 atoms, 24 k-points, bands at 13 k-points): 12 s on 16 vCPUs (AMD EPYC).", "The learned potential PET-MAD, first guess at the structure, which DFT may not use (20 atoms): 12 s on 4 vCPUs (Intel Xeon).", "r²SCAN single point, 5 runs (20 atoms): from 9 s (48 k-points) to 23 s (36 k-points, spin-polarised) on 4 vCPUs, summing to 82 s.", "r²SCAN relaxation, 2 runs (20 atoms): 14 s (24 k-points, 5 steps) and 21 s (36 k-points, 4 steps) on 4 vCPUs (AMD EPYC).", "r²SCAN relaxation (120 atoms, 2×2×2 k-mesh, 4 steps): 77 s on 16 vCPUs (AMD EPYC).", "r²SCAN single point with band energies, 2 runs: 12 s (20 atoms, 36 k-points, bands at 72 k-points) and 38 s (120 atoms, 1 k-point, bands at 4 k-points) on 16 vCPUs (AMD EPYC).", "r²SCAN single point with band energies, 3 runs (20 atoms): from 5 s (6 k-points, bands at 4 k-points) to 13 s (36 k-points, bands at 18 k-points) on 4 vCPUs (AMD EPYC), summing to 26 s.", "The learned potential PET-MAD, relaxations of the shaken end members, with the choice of their supercell (120 atoms): 46 s on 4 vCPUs (Intel Xeon).", "HSE06 single point with band energies, 4 runs (20 atoms, bands at 4 k-points): from 12 s (24 k-points) to 37 s (6 k-points) on 16 vCPUs (AMD EPYC), summing to 96 s.", "icet and the learned potential PET-MAD, search for a special quasirandom structure, and its relaxation to start DFT from (120 atoms): 38 s on 4 vCPUs (Intel Xeon).", "r²SCAN+SOC single point with band energies, 2 runs (20 atoms, 6 k-points, bands at 4 k-points): 13 to 20 s each on 4 vCPUs (AMD EPYC).", "HSE06 single point with unfolded bands (120 atoms, 1 k-point, bands at 4 k-points): 45 min on 16 vCPUs (AMD EPYC).", "Together these used 13 vCPU-hours.", "Of these, the runs added for a random alloy's supercell (methods run: r²SCAN, a learned potential, HSE06, r²SCAN+SOC) used 13 vCPU-hours.", "A calculation may also rest on runs that weren't added for it.", "Its runs, timed or not, include those on its pure end members."]}}